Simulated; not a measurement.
{"formula": "Sr2Rh4InGe3", "space_group": "P-4m2", "property": "optical response and colour of a metal", "method": {"name": "r²SCAN", "program": "dft", "known_error": "In our tests on 21 metals, its reflectance near 633 nm missed the measured one by 4 percentage points in the median, but by 19 to 28 in copper, TiN and AuAl₂, and in an earlier test by 38 in VN."}, "notes": ["The spectrum is that of independent particles, without local fields or spin–orbit coupling. The free electrons' damping isn't calculated, but taken as 0.1 eV. The transitions between bands are smeared by 0.1 eV, and their lifetimes, which would smooth peaks and dips, are left out.", "A reflectance is a flat surface's at normal incidence, and the colour is that of its mirror reflection in daylight. They and ε are means over polarisations. The film is free-standing and has that mean ε, and the sunlight is AM1.5G. The sphere is far smaller than the wavelength, and a value for a range is a mean over photon energy.", "The lowest plasmon is taken as the first energy at which ε₁ rises through zero with an ε₂ under 2, or under 5 if that zero is sharp. The strongest peak of energy loss can lie far higher. Over 8 eV ε₁ often grazes zero, so the plasmon can be many eV wide, and another zero could have counted. Its energy hasn't been tested against measurement."], "values": {"unscreened_plasma_energy_of_free_electrons_eV": 3.78, "least_unscreened_plasma_energy_over_polarisations_eV": 3.08, "polarisation_of_plasmon_and_onset": "across c", "lowest_plasmon_eV": 13.41, "interband_onset_eV": null, "reflectance_percent": {"450 nm": 50, "550 nm": 54, "633 nm": 59, "650 nm": 60}, "permittivity_at_633_nm": {"ε1": -5.4, "ε2": 15}, "interband_ε2": {"0.5 eV": 71, "0.75 eV": 51, "1 eV": 37, "1.25 eV": 27, "1.5 eV": 24, "2 eV": 14, "3 eV": 8.3, "5 eV": 5.2}, "plasmonic_quality_−ε1/ε2_at_633_nm": 0.37, "colour_CIELAB": {"L*": 79, "a*": 0, "b*": 5, "C*": 5}, "sunlight_absorbed_by_an_opaque_piece_percent": 39, "daylight_through_a_10_nm_film_percent": 31, "width_of_hyperbolic_range_eV": 0.0, "absorption_of_a_small_sphere_in_water_um2_per_um3": {"400 to 700 nm": 24, "700 to 1350 nm": 5.3}, "mean_interband_ε2_from_800_to_2500_nm": 39}, "structure": {"cell": {"a": 4.311, "c": 10.455}, "sites": [["Sr", "2g", 0, 0.5, 0.2439], ["Rh", "1a", 0, 0, 0], ["Rh", "1b", 0.5, 0.5, 0], ["Rh", "2g", 0, 0.5, 0.6425], ["In", "1c", 0.5, 0.5, 0.5], ["Ge", "1d", 0, 0, 0.5], ["Ge", "2g", 0, 0.5, 0.8807]], "relaxed_in": "r²SCAN", "starting_structure": "a calculated one from the Alexandria database"}, "ground_state": {"method": "r²SCAN", "program": "dft", "energy_above_hull_meV_per_atom": 69, "magnetic_order": "none"}, "notes_on_the_results": {"notes": ["The free electrons' plasma energy is 3.78 eV (4.1 across c and 3.1 along c). The plasmon is given for light polarised across c, where the crystal conducts best. That polarisation's ε₁ first rises through zero at 1.40 eV, but with an ε₂ of 22 that is too damped to count as a plasmon. The lowest zero that is sharp, or has little loss, is the plasmon at 13.41 eV.", "For light polarised across c, the ε₂ of the transitions between bands is already over 1 at 0.3 eV, the lowest energy that is looked at, so no onset is given. A clear window, in which it stays under 1 just above the plasmon, is looked for only where the plasmon lies under 5 eV.", "At 633 nm, depending on the polarisation, it reflects 56% across c and 63% along c, a contrast of 7 points.", "The absorption of a small sphere of it in water has no strong, clear peak between 0.5 and 5 eV, but rises to 56 μm² per μm³ by 5 eV. The sphere's plasmon needs ε₁ near −3.5 and a small ε₂.", "From 5.49 eV to 6.15 eV, ε₁ is negative for one polarisation and positive for another, and that is the widest of several such stretches. But to count as hyperbolic it has to be larger in size than ε₂ in both, and no such range is 0.05 eV wide. Within that stretch it comes nearest at 5.72 eV, where ε is 1.5 + 5.6i across c and −0.54 + 5.6i along c."]}, "run_times": {"this_property": ["r²SCAN single point with independent-particle optics (10 atoms, 294 k-points, 147-point k-mesh for the optics, 163 bands, k·p interpolation between the k-points): 1.8 min on 4 vCPUs (AMD EPYC)."]}}